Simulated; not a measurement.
{"formula": "ZrCoBi", "space_group": "F-43m", "property": "point defect", "of": {"defect": "Sb on Bi's site"}, "method": {"name": "HSE06 supercell at one k-point, with the atoms held where r²SCAN left them after a search in PBEsol, and corrected for its size", "program": "VASP 6.6.1, with our DFT code for the band gap and the permittivities, and pydefect 0.10.1 for the correction", "known_error": "This sort of defect wasn't checked systematically, but donors' levels deeper than 0.1 eV were 0.3 eV from measured ones on average, and anion vacancies' 0.5 eV."}, "notes": ["An electron that might trap itself beside it wasn't sought. Only the nearest neighbours are listed, so longer bonds may be left out.", "HSE06 may make the gap of a non-magnetic compound of Co far too wide, as it does pyrite's by over 1 eV, so levels may lie nearer one edge or both than is given."], "caution": "The crystal's structure or ground state is in some doubt; see the notes after the results.", "structure": {"cell": {"a": 6.184}, "sites": [["Zr", "4a", 0, 0, 0], ["Co", "4c", 0.25, 0.25, 0.25], ["Bi", "4b", 0.5, 0.5, 0.5]], "relaxed_in": "r²SCAN", "starting_structure": "a calculated one from the Materials Project"}, "values": {"host_band_gap_eV": 1.31, "stable_charges": [0], "transition_levels": []}, "ground_state": {"method": "r²SCAN", "program": "our DFT code", "energy_above_hull_meV_per_atom": 0, "magnetic_order": "none"}, "notes_on_the_results": {"notes": ["Charges from +2 to −2 were calculated, in a supercell of 48 atoms whose images lie 10.7 Å apart. There, at one mean-value k-point, away from Γ, VASP relaxed 13 defect structures with PBEsol, and then, with r²SCAN, the best at each charge that the defect held. A relaxation stops, often at its first step in the second functional, once it is predicted to gain under 4 meV more in the first or 8 meV in the second, and that gain is counted. One that runs out of steps may have up to 50 meV left. The size correction (after Kumagai and Oba) uses a static permittivity of 28.", "VASP then ran HSE06 on one of the defect's structures and on the perfect cell, with the atoms held. Those are the states that were stable in r²SCAN or might become so, and the hybrid hasn't tested any other charge. The valence-band top is the perfect cell's highest level, moved by r²SCAN's step from its k-point to the true top, and the gap of 1.3 eV is HSE06's by our DFT code. These values leave out spin–orbit coupling, which narrows the ground state's gap by 0.03 eV.", "The defect is neutral at every Fermi level, with no level found in the gap. No positive state was found to be stable in the gap. No negative state was found to be stable in the gap.", "Counting from the valence-band top, the study from r²SCAN's energies, in the same gap, has no level in the gap.", "At a charge of 0, it has 4 Co at 2.62 Å and 6 Zr at 3.06 Å, where Bi had 4 Co at 2.68 Å and 6 Zr at 3.09 Å.", "The remaining notes are on the crystal's structure and ground state.", "Spin–orbit coupling narrows the gap in r²SCAN little, if at all. In our tests on such compounds of Pb, Bi or Po, that gap was typically 20 to 30% narrower than HSE06's, which may itself be too wide."]}, "run_times": {"this_property": ["Our DFT code, r²SCAN single point (3 atoms, 6×6×6 k-mesh): 4 s on 4 vCPUs (AMD EPYC).", "Our DFT code, HSE06 single point with band energies (3 atoms, 6×6×6 k-mesh, bands at 2 k-points): 18 s on 16 vCPUs (AMD EPYC).", "Our DFT code, r²SCAN single point with band energies (3 atoms, 7×7×7 k-mesh, bands at 4 k-points): 5 s on 4 vCPUs (AMD EPYC).", "Our DFT code, r²SCAN DFPT Γ-point phonons, permittivity and Born charges with their ground state (3 atoms, 6×6×6 k-mesh, further k-points of its own for the field's response): 10 s on 4 vCPUs (AMD EPYC).", "pydefect, finite-size charge corrections, 12 runs: 2 to 3 s each on 4 vCPUs (Intel Xeon), summing to 28 s.", "Its runs, timed or not, include those on the perfect crystal, and the semilocal search for the defect's structures."]}}